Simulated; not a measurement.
{"formula": "K2SbF5", "space_group": "P2_1/c", "property": "effective masses", "method": {"name": "r²SCAN without spin–orbit coupling or phonons, as the bare bands' conductivity masses, averaged over each edge's carriers at 300 K", "program": "The DFT code and BoltzTraP2 26.3.1", "known_error": "We have no test on bands as narrow as its holes', whose masses depend strongly on the functional, and whose real carriers often hop as small polarons, while in our tests the electrons' masses of 12 semiconductors were 8% off HSE06's."}, "notes": ["A carrier's mass is the harmonic mean over directions.", "The distance to the next band is the least at one k-point, among the states within 0.1 eV of the edge.", "Spin–orbit coupling on its heavy atoms can change the masses markedly.", "Coordinates of k are in the reciprocal axes of the conventional cell.", "The remaining notes are on the crystal's structure and ground state.", "The gap of a halide in r²SCAN is typically 25 to 35% too narrow, by our tests."], "structure": {"cell": {"a": 7.486, "b": 6.508, "c": 12.551, "beta": 115.46}, "sites": [["K", "4e", 0.0024, 0.2338, 0.3802], ["K", "4e", 0.3562, 0.7475, 0.9582], ["Sb", "4e", 0.3223, 0.2274, 0.2043], ["F", "4e", 0.0406, 0.204, 0.6141], ["F", "4e", 0.2069, 0.0205, 0.2823], ["F", "4e", 0.2429, 0.0091, 0.0725], ["F", "4e", 0.2765, 0.0522, 0.8137], ["F", "4e", 0.326, 0.0724, 0.5706]], "relaxed_in": "r²SCAN", "starting_structure": "a calculated one from the Materials Project"}, "values": {"electron_mass_mₑ": 1.7, "electron_masses_by_direction_mₑ": {"along b": 1.1, "at 6° from the normal to the ab plane": 2.2, "at 6° from a": 2.8}, "electron_density_of_states_mass_mₑ": 2.5, "effective_density_of_conduction_states_at_300_K_per_cm3": 1e+20, "conduction_bottom_at": "near k = (0.5, 0.2, 0)", "distance_to_the_next_conduction_band_eV": 0.06, "hole_mass_mₑ": 8.5, "hole_masses_by_direction_mₑ": {"along b": 4.3, "at 9° from the normal to the bc plane": 12, "at 9° from c": 31}, "hole_density_of_states_mass_mₑ": 10, "effective_density_of_valence_states_at_300_K_per_cm3": 8.4e+20, "valence_top_at": "near k = (0.12, 0, 0.41)", "distance_to_the_next_valence_band_eV": 0.0}, "ground_state": {"method": "r²SCAN", "program": "dft", "energy_above_hull_meV_per_atom": 0, "magnetic_order": "none"}, "run_times": {"this_property": ["r²SCAN single point with band energies, 5 runs (32 atoms, 18 k-points): from 17 s (bands at 39 k-points) to 1.8 min (bands at 320 k-points) on 16 vCPUs, summing to 4.7 min.", "r²SCAN single point with band energies (32 atoms, 18 k-points, bands at 2 k-points): 21 s on 4 vCPUs (AMD EPYC).", "BoltzTraP2, band interpolation and Boltzmann transport (32 atoms, 8 bands, 532 irreducible k-points): 4 s on 4 vCPUs (AMD EPYC).", "Together these used 77 vCPU-minutes."]}}